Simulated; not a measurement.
{"formula": "Sr2Zn12Al5", "space_group": "R-3m", "property": "relaxed structure and formation energy", "method": {"name": "r²SCAN", "program": "dft", "known_error": "On alloys and other crystals with few anions or none in our tests, it missed measured formation enthalpies by 0.05 eV per atom and volumes by 1.5% on average. Its competing phases and elements may have used any of our builds. Put on one zero, their energies agreed within 0.13 meV per atom in nine of ten, but about one magnetic run in fifty ended in another state."}, "notes": ["A learned potential took the relaxation's first steps, and DFT finished it. No distortion of lower symmetry was looked for, except any that an order of spins or orbitals brings, so the crystal may be unstable against one.", "The hull is built from a list of measured and predicted phases of these elements, in the same method. Most of those were relaxed by a learned potential and then loosely by DFT, which in a few left the potential's cell as it was.", "The states at the Fermi level are averaged over about 0.1 eV.", "A label such as Zn1 counts that element's sites, in the structure's order.", "The formation energy is relative to fcc Sr (ferromagnetic in r²SCAN, unlike the real metal; the moments lower that metal by about 8 meV per Sr atom), hcp Zn and fcc Al.", "Our list of phases has no other structure of this formula, so none was compared."], "structure": {"cell": {"a": 9.145, "c": 13.376}, "sites": [["Sr", "6c", 0, 0, 0.3375], ["Zn", "18f", 0.2916, 0, 0], ["Zn", "18h", 0.1643, 0.8357, 0.4891], ["Al", "6c", 0, 0, 0.0978], ["Al", "9d", 0.5, 0, 0.5]], "relaxed_in": "r²SCAN", "before_relaxation": {"source": "a calculated one from the Alexandria database", "space_group": "R-3m", "cell": {"a": 9.274, "c": 13.498}, "sites": [["Sr", "6c", 0, 0, 0.3363], ["Zn", "18f", 0.2952, 0, 0], ["Zn", "18h", 0.1636, 0.8364, 0.4879], ["Al", "6c", 0, 0, 0.0978], ["Al", "9d", 0.5, 0, 0.5]]}}, "values": {"formation_energy_eV_per_atom": -0.185, "energy_above_hull_meV_per_atom": 45, "cohesive_energy_eV_per_atom": 2.25, "band_gap_eV": 0.0, "states_at_fermi_level_per_eV_per_atom": 0.23, "unenhanced_sommerfeld_coefficient_mJ_per_K2_per_mol_of_atoms": 0.55, "density_g_per_cm3": 5.63, "volume_Å3_per_atom": 17.0, "magnetic_order": "none", "dimensions_of_bonding": 3, "is_polar": false, "nearest_neighbours_Å": {"Al–Al": 2.62, "Zn–Al": 2.62, "Zn–Zn": 2.62, "Sr–Al": 3.21}, "neighbours": {"Sr": "4 Al (1 at 3.21 and 3 at 3.49 Å) and 15 Zn at 3.26 to 3.49 Å", "Zn1": "4 Al (2 at 2.62 and 2 at 2.97 Å), 6 Zn (2 at 2.67, 2 at 2.75 and 2 at 2.82 Å) and 2 Sr at 3.26 Å [distorted icosahedron]", "Zn2": "6 Zn (2 at 2.62, 2 at 2.75 and 2 at 2.82 Å), 3 Al (2 at 2.66 and 1 at 2.88 Å) and 3 Sr (1 at 3.30, 1 at 3.43 and 1 at 3.49 Å) [distorted icosahedron]", "Al1": "4 Al (1 at 2.62 and 3 at 2.80 Å), 9 Zn (3 at 2.88 and 6 at 2.97 Å) and 1 Sr at 3.21 Å", "Al2": "8 Zn (4 at 2.62 and 4 at 2.66 Å), 2 Al at 2.80 Å and 2 Sr at 3.49 Å [icosahedron]"}, "lowest_mixture_of_other_formulas": [{"formula": "Sr4Zn51", "space_group": "R-3", "share_of_atoms": 0.616, "formation_energy_eV_per_atom": -0.219, "structure_is_from": "the Materials Project"}, {"formula": "SrZnAl3", "space_group": "I4mm", "share_of_atoms": 0.302, "formation_energy_eV_per_atom": -0.316, "structure_is_by_analogy": true}, {"formula": "Al", "share_of_atoms": 0.082}], "energy_above_that_mixture_meV_per_atom": 45}, "notes_on_the_results": {"notes": ["No lower state came from starting with parallel spins."]}, "run_times": {"relaxation_and_ground_state": ["The learned potential PET-MAD, first guess at the structure, which DFT may not use (19 atoms): 14 s on 4 vCPUs (AMD EPYC).", "r²SCAN single point, 2 runs (19 atoms): 14 s (108 k-points, light settings) and 19 s (32 k-points, spin-polarised) on 4 vCPUs (AMD EPYC).", "r²SCAN single point, 3 runs (19 atoms): from 9 s (108 k-points, spin-polarised, light settings) to 12 s (7×7×7 k-mesh) on 16 vCPUs (AMD EPYC), summing to 31 s.", "r²SCAN relaxation (19 atoms, 112 k-points, 6 steps): 14 s on 16 vCPUs (AMD EPYC).", "r²SCAN single point with band energies (19 atoms, 175 k-points, bands at 100 k-points): 20 s on 16 vCPUs (AMD EPYC).", "Together these used 20 vCPU-minutes."]}}